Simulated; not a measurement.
{"formula": "Li4Pt", "space_group": "I4/m", "property": "plasma frequency and Fermi velocity", "method": {"name": "r²SCAN", "program": "The DFT code and BoltzTraP2 26.3.1", "known_error": "In our tests on 28 metals, its plasma frequencies missed the measured ones by 13% in the median and were mostly too high, most of all in the magnets Fe and FeSn, at 1.7 and 2.6 times the measured."}, "notes": ["BoltzTraP2 interpolated the bands from 395 irreducible k-points. The sums over the Fermi surface are at 300 K, without spin–orbit coupling. The plasma frequency is Drude's, unscreened. All electrons are taken to have one mean free path λ, which isn't calculated. Correlations that make electrons heavier are left out."], "values": {"plasma_frequency_eV": 4.94, "rms_fermi_velocity_1e5_m_per_s": 7.4, "resistivity_times_mean_free_path_1e-16_ohm_m2": 15.7, "lowest_plasma_frequency_eV": 4.63, "highest_plasma_frequency_eV": 5.09, "resistivity_times_mean_free_path_along_best_axis_1e-16_ohm_m2": 14.7, "resistivity_times_mean_free_path_along_worst_axis_1e-16_ohm_m2": 18.0}, "structure": {"cell": {"a": 6.003, "c": 4.048}, "sites": [["Li", "8h", 0.2167, 0.3883, 0], ["Pt", "2a", 0, 0, 0]], "relaxed_in": "r²SCAN", "starting_structure": "a calculated one from the Alexandria database"}, "ground_state": {"method": "r²SCAN", "program": "dft", "energy_above_hull_meV_per_atom": 12, "magnetic_order": "none"}, "notes_on_the_results": {"notes": ["The plasma frequency is 5.09 eV in the ab plane and 4.63 along c, with a root mean square of 4.94. On their own k-mesh, these sums have 0.25 states per eV and atom at the Fermi level.", "The resistivity times λ is 14.7 × 10⁻¹⁶ Ω m² in the ab plane and 18.0 along c, with a harmonic mean of 15.7."]}, "run_times": {"this_property": ["r²SCAN single point with band energies, 3 runs (5 atoms, 640 k-points): from 5 s (bands at 168 k-points) to 14 s (bands at 320 k-points) on 4 vCPUs, summing to 25 s.", "BoltzTraP2, band interpolation and Boltzmann transport, 2 runs (5 atoms, 3 bands): 6 s (168 irreducible k-points) and 6 s (395 irreducible k-points) on 4 vCPUs (AMD EPYC).", "Together these used 2.5 vCPU-minutes."]}}